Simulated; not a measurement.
{"formula": "LiBaPaSe3", "space_group": "P2_1/m", "property": "band gap", "method": {"name": "HSE06, without phonons or spin–orbit coupling", "program": "dft", "known_error": "In our tests HSE06 left no gap in two magnets that are measured to have one of about 1 eV or more."}, "notes": ["The calculation keeps the crystal's symmetry, so it could miss a gap that needs orbitals or charges to order, or atoms to pair.", "The remaining notes are on the crystal's structure and ground state.", "Few compounds of Pa have been made, so a missing competing phase is likelier than usual.", "A partly filled 5f shell has several states in r²SCAN, and a calculation can end in one that is up to 0.1 eV per atom above the lowest, with another gap and another ranking of the magnetic orders.", "r²SCAN puts the filled 5f levels of protactinium too high and the empty ones too low, which can close a gap, and then makes its magnetic order unreliable.", "r²SCAN+rVV10 can give a metal moments that are too large, or that the real one lacks, and can choose the wrong order."], "caution": "Some of these results are doubtful; see the notes after them.", "values": {"band_gap_eV": 0.0}, "structure": {"cell": {"a": 8.926, "b": 4.173, "c": 9.255, "beta": 107.28}, "sites": [["Li", "2e", 0.0854, 0.25, 0.0952], ["Ba", "2e", 0.1883, 0.25, 0.7468], ["Pa", "2e", 0.6508, 0.25, 0.6393], ["Se", "2e", 0.1188, 0.25, 0.3728], ["Se", "2e", 0.5571, 0.25, 0.3094], ["Se", "2e", 0.7921, 0.25, 0.9671]], "relaxed_in": "r²SCAN+rVV10", "starting_structure": "a calculated one from the Alexandria database"}, "ground_state": {"method": "r²SCAN+rVV10", "program": "dft", "energy_above_hull_meV_per_atom": 37, "band_gap_eV": 0.0, "band_gap_with_spin_orbit_eV": 0.0, "magnetic_order": "ferromagnetic", "kind_of_order_is_decided_in_this_method": false}, "notes_on_the_results": {"notes": ["It isn't counted as a half-metal in HSE06: the majority spin has a gap of 0.35 eV, but the Fermi level lies at or beyond its lower edge.", "HSE06's state is the lower of two that were found with the d or f orbitals filled differently, by 5 meV per atom.", "The remaining notes are on the crystal's structure and ground state.", "The ground state's moments on protactinium are the spins alone, without the orbital moments that spin–orbit coupling brings. The real moments on protactinium, and their order, may be quite different, or they may vanish.", "The magnetic order is undecided, since the lowest states are too close to rank with confidence.", "Spin–orbit coupling takes the ground state's density of states at the Fermi level from 0.10 to 0.12 per eV per atom."]}, "run_times": {"this_property": ["HSE06 single point with band energies (12 atoms, 48 k-points, bands at 6 k-points, spin-polarised): 16 min on 16 vCPUs (Intel Xeon).", "HSE06 single point with band energies (12 atoms, 48 k-points, bands at 6 k-points, spin-polarised): 16 min on 32 vCPUs (Intel Xeon).", "PBEsol+U single point, 3 runs (12 atoms, 12 k-points, spin-polarised): 35 to 48 s each on 4 vCPUs (Intel Xeon), summing to 2.2 min.", "PBEsol+U search for the lowest filling of the orbitals (12 atoms, 12 k-points, spin-polarised, light settings): 7.8 min on 4 vCPUs (Intel Xeon).", "Together these used 14 vCPU-hours."]}}